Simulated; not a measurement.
{"formula": "Ru2SeS3", "space_group": "P2_1", "property": "effective masses", "method": {"name": "r²SCAN without spin–orbit coupling or phonons, as the bare bands' conductivity masses, averaged over each edge's carriers at 300 K", "program": "The DFT code and BoltzTraP2 26.3.1", "known_error": "We have no test on the edges of a gap that may lie between d levels, whose masses depend strongly on the functional."}, "notes": ["A carrier's mass is the harmonic mean over directions.", "The distance to the next band is the least at one k-point, among the states within 0.1 eV of the edge.", "Coordinates of k are in the reciprocal axes of the conventional cell."], "caution": "Some of these results are doubtful; see the notes after them.", "values": {"electron_mass_mₑ": 0.38, "electron_masses_by_direction_mₑ": {"at 4° from [101]": 0.36, "along b": 0.37, "at 4° from [10−1]": 0.39}, "electron_density_of_states_mass_mₑ": 0.37, "effective_density_of_conduction_states_at_300_K_per_cm3": 5.6e+18, "conduction_bottom_at": "Γ", "distance_to_the_next_conduction_band_eV": 1.65, "hole_mass_mₑ": 2.2, "hole_masses_by_direction_mₑ": {"at 11° from the normal to the bc plane": 2.5, "across that direction": 2.0}, "hole_density_of_states_mass_mₑ": 5.5, "effective_density_of_valence_states_at_300_K_per_cm3": 3.3e+20, "valence_top_at": "zone-boundary point k = (0.5, 0, 0)", "distance_to_the_next_valence_band_eV": 0.0}, "structure": {"cell": {"a": 5.72, "b": 5.721, "c": 5.724, "beta": 90.69}, "sites": [["Ru", "2a", -0.0001, 0, 0.2594], ["Ru", "2a", 0.4925, 0.5082, 0.2515], ["Se", "2a", 0.1172, 0.8889, 0.8667], ["S", "2a", 0.1155, 0.6205, 0.3681], ["S", "2a", 0.3869, 0.1188, 0.3642], ["S", "2a", 0.3878, 0.3928, 0.8591]], "relaxed_in": "r²SCAN", "starting_structure": "a calculated one from the Materials Project"}, "ground_state": {"method": "r²SCAN", "program": "dft", "energy_above_hull_meV_per_atom": 25, "magnetic_order": "none"}, "notes_on_the_results": {"notes": ["HSE06 puts the valence top at zone-boundary point k = (0.5, 0, −0.5), so the holes' masses may differ from these.", "The gap of these bands, 0.71 eV, is well under HSE06's with spin–orbit coupling, 1.48, but HSE06 can overstate the gaps of such compounds, so either may be the nearer.", "The remaining notes are on the crystal's structure and ground state.", "At its size, the gap in r²SCAN is typically 20 to 40% too narrow, by our tests, and can be under half the real one."]}, "run_times": {"this_property": ["r²SCAN single point with band energies, 5 runs (12 atoms, 128 k-points): from 11 s (bands at 78 k-points) to 31 s (bands at 320 k-points) on 16 vCPUs (AMD EPYC), summing to 1.8 min.", "r²SCAN single point with band energies (12 atoms, 128 k-points, bands at 1 k-point): 18 s on 4 vCPUs (AMD EPYC).", "BoltzTraP2, band interpolation and Boltzmann transport (12 atoms, 7 bands, 598 irreducible k-points): 15 s on 4 vCPUs (AMD EPYC).", "Together these used 31 vCPU-minutes."]}}